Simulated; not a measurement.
{"formula": "Cr3MnPt12", "space_group": "P4/mmm", "property": "relaxed structure and formation energy", "method": {"name": "r²SCAN", "program": "our DFT code", "known_error": "On magnetic metals in our tests, it missed measured formation enthalpies by 0.08 eV per atom and volumes by 2% on average. Its competing phases and elements may have used any of our builds. Put on one zero, their energies agreed within 0.13 meV per atom in nine of ten, but about one magnetic run in fifty ended in another state."}, "notes": ["A learned potential took the relaxation's first steps, and DFT finished it. No distortion of lower symmetry was looked for, except any that an order of spins or orbitals brings, so the crystal may be unstable against one.", "The values with spin–orbit coupling rest on a further run, with no atom moved and the spins started along c. All the others leave it out. In our tests on six compounds, our DFT code and VASP differed by 0.01 eV per atom on average in the coupling's effect on the formation energy.", "The hull is built from a list of measured and predicted phases of these elements, in the same method. Most of those were relaxed by a learned potential and then loosely by DFT, which in a few left the potential's cell as it was.", "In our tests the cohesive energies of 22 transition metals missed by 0.4 eV per atom on average, and a compound carries its elements' errors in proportion.", "The states at the Fermi level are averaged over about 0.1 eV.", "A label such as Cr1 counts that element's sites, in the structure's order.", "The formation energy is relative to antiferromagnetic bcc Cr, antiferromagnetic δ-Mn (lower in r²SCAN than its usual form) and fcc Pt.", "Our list of phases has no other structure of this formula, so none was compared.", "r²SCAN puts the magnetic metals Cr, Fe and Co too low in energy beside many of their compounds, so one that has been made can seem unstable, most of all where that element is among its competing phases. In our tests, the formation energies of CoSb, Co₂P, Zr₂Co, HfCo₂, FeGe, FeSi and Cr₃Si lay about 0.1 to 0.2 eV per atom above measured ones, but those of Pt's alloys with Cr or Fe (CrPt₃, FePt, FePt₃ and Fe₃Pt) lay about as far below.", "A non-collinear magnetic order, of which none was calculated, may be lower.", "r²SCAN can give a metal moments that are too large, or that the real one lacks, and can choose the wrong order."], "caution": "Some of these results are doubtful; see the notes after them.", "values": {"formation_energy_eV_per_atom": -0.38, "energy_above_hull_meV_per_atom": 0, "cohesive_energy_eV_per_atom": 5.5, "band_gap_eV": 0.0, "states_at_fermi_level_per_eV_per_atom": 1.06, "unenhanced_sommerfeld_coefficient_mJ_per_K2_per_mol_of_atoms": 2.51, "density_g_per_cm3": 17.82, "volume_Å3_per_atom": 14.86, "magnetic_order": "antiferromagnetic", "kind_of_order_is_decided_in_this_method": true, "net_moment_μB_per_formula_unit": 0.0, "formation_energy_with_spin_orbit_eV_per_atom": -0.364, "band_gap_with_spin_orbit_eV": 0.0, "states_at_fermi_level_with_spin_orbit_per_eV_per_atom": 1.05, "dimensions_of_bonding": 3, "is_polar": false, "nearest_neighbours_Å": {"Cr–Pt": 2.75, "Pt–Pt": 2.75, "Mn–Pt": 2.76}, "neighbours": {"Cr1 and Cr2": "12 Pt at 2.75 to 2.76 Å [cuboctahedron]", "Mn": "12 Pt (4 at 2.76 and 8 at 2.77 Å) [cuboctahedron]", "Pt1, Pt3 and Pt4": "8 Pt at 2.75 to 2.76 Å and 4 Cr at 2.75 to 2.76 Å [cuboctahedron]", "Pt2": "4 Mn at 2.76 Å and 8 Pt at 2.77 Å [cuboctahedron]", "Pt5": "8 Pt (2 at 2.75, 4 at 2.76 and 2 at 2.77 Å), 2 Cr at 2.75 Å and 2 Mn at 2.77 Å [cuboctahedron]"}, "shortest_distances_of_other_pairs_Å": {"Cr–Cr": 3.89, "Mn–Mn": 3.91, "Cr–Mn": 3.91}, "lowest_mixture_of_other_formulas": [{"formula": "CrPt3", "space_group": "Pm-3m", "share_of_atoms": 0.75, "formation_energy_eV_per_atom": -0.334, "structure_is_from": "the Materials Project"}, {"formula": "MnPt3", "space_group": "Pm-3m", "share_of_atoms": 0.25, "formation_energy_eV_per_atom": -0.515, "structure_is_from": "the Materials Project"}], "energy_above_that_mixture_meV_per_atom": -1}, "structure": {"cell": {"a": 3.906, "c": 15.587}, "sites": [["Cr", "1a", 0, 0, 0], ["Cr", "2g", 0, 0, 0.2494], ["Mn", "1b", 0, 0, 0.5], ["Pt", "1c", 0.5, 0.5, 0], ["Pt", "1d", 0.5, 0.5, 0.5], ["Pt", "2h", 0.5, 0.5, 0.2495], ["Pt", "4i", 0, 0.5, 0.1249], ["Pt", "4i", 0, 0.5, 0.374]], "relaxed_in": "r²SCAN", "before_relaxation": {"source": "a guess, made by putting other elements into another crystal's structure, and relaxing or resizing it with learned potentials", "space_group": "P4/mmm", "cell": {"a": 3.898, "c": 15.61}, "sites": [["Cr", "1a", 0, 0, 0], ["Cr", "2g", 0, 0, 0.2494], ["Mn", "1b", 0, 0, 0.5], ["Pt", "1c", 0.5, 0.5, 0], ["Pt", "1d", 0.5, 0.5, 0.5], ["Pt", "2h", 0.5, 0.5, 0.2494], ["Pt", "4i", 0, 0.5, 0.1248], ["Pt", "4i", 0, 0.5, 0.3737]]}}, "notes_on_the_results": {"notes": ["The relaxed crystal is itself among the listed phases, one built by analogy with a form of VCr₃Pt₁₂.", "In its magnetic order, a distortion strains the crystal by up to 0.3% and shifts atoms by up to 0.04 Å, which is averaged out in the structure that is given."]}, "run_times": {"relaxation_and_ground_state": ["The learned potential PET-OMat, first guess at the structure, which DFT may not use (16 atoms): 7 s on 4 vCPUs (Intel Xeon).", "Our DFT code, r²SCAN single point, 2 runs (16 atoms, spin-polarised): 20 s (32 k-points) and 70 s (200 k-points, light settings) on 4 vCPUs (Intel Xeon).", "Our DFT code, r²SCAN single point, 19 runs (spin-polarised): from 9 s (16 atoms, 256 k-points, light settings) to 6.6 min (64 atoms, 216 k-points) on 16 vCPUs, summing to 21 min.", "Our DFT code, r²SCAN relaxation, 4 runs (spin-polarised): from 22 s (16 atoms, 196 k-points, 5 steps) to 13 min (64 atoms, 216 k-points, 5 steps) on 16 vCPUs (Intel Xeon), summing to 19 min.", "Our DFT code, r²SCAN single point with band energies (64 atoms, 216 k-points, bands at 82 k-points, spin-polarised): 11 min on 16 vCPUs (Intel Xeon).", "Our DFT code, r²SCAN single point with density of states (64 atoms, 24 k-points, 192-point k-mesh for the density of states, spin-polarised): 4.0 min on 16 vCPUs (Intel Xeon).", "Our DFT code, r²SCAN+SOC single point with density of states (64 atoms, 24 k-points, 192-point k-mesh for the density of states): 22 min on 16 vCPUs (Intel Xeon).", "Together these used 21 vCPU-hours."]}}